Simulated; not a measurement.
{"material": "amorphous B₁O₀.₆N₀.₆ on 4H-SiC", "family": "amorphous insulators on GaN and silicon carbide", "design": {"channel": "4H-SiC", "host": "B", "guest": null, "share": 0.4, "nitrogen": 0.5}, "what": "one periodic stack of amorphous B₁O₀.₆N₀.₆ and 4H-SiC(0001), with two interfaces", "formula": "B62C120H24N42O42Si120", "method": "Quenched from the melt with the learned potential PET-MAD, and partly relaxed in r²SCAN with the channel's inner planes held. The barriers use this stack's line-up, HSE06 edges for the channel, and dielectric-dependent PBE0 edges for the vibrating glass. The channel is two mirrored halves, whose backs are capped with hydrogen and face each other across a gap.", "check_against_measurements": {"summary": "Barriers for holes were compared with 18 photoemission values from three groups, mostly of simple oxides on GaN. A change of insulator within one group's values was 0.63 eV off, against 1.03 eV for predicting no change, but among the metal oxides alone it was hardly better than predicting no change. Barriers for electrons failed the same check (1.6 eV off, no better than no change), and oxynitrides, the interface's own dipole and the other properties are unchecked.", "properties": {"barrier for holes": {"bar": "missed, with an error in a change of 0.63 eV, where 0.5 was allowed and predicting no change gives 1.03", "least_change_taken_as_resolved": "0.65 eV"}}, "failed": {"barrier for electrons": "an error in a change of 1.63 eV, against a bar of 0.50 and 1.60 for predicting no change"}}, "known_limit": "Against 12 measured cases on GaN and SiC, ten of this method's conduction edges were within about 0.8 eV, as often high as low. MgO's was about 3 eV too low, and that of an oxide of Al and Ti 1.5 eV too high. So a change in the barrier for electrons between insulators was no better than predicting none.", "caveats": ["By our own rule, a cell is partly crystallised if its cations' strongest Bragg peak is over half a perfect crystal's. Glassy ones have 0.15 to 0.4 of it, and some lie between.", "The hybrid's gaps of these glasses can miss those of real films by about 2 eV either way. Silica's is 9.9 eV against a measured 8.9 (Afanas'ev and Stesmans, 2000), and MgO's barriers on GaN are 2.3 eV for holes and 0.1 for electrons, against a measured 1.2 and 2.8 (Supardan and colleagues, 2019)."], "quench_ps": 13.8, "partly_crystallised": false, "strongest_bragg_peak_of_the_cations": 0.181, "barriers_ev": {"electrons": 3.662, "holes": 0.101}, "r2scan_gap_at_one_k_point_ev": 0.05, "largest_force_left_ev_angstrom": 0.07, "structure_from_learned_potential": {"lattice_angstrom": [[9.228, 5.328, 0.0], [-9.228, 5.328, 0.0], [0.0, 0.0, 46.377]], "sites_fractional": [["Si", 0.0077, 0.4985, 0.5926], ["Si", 0.1667, 0.8404, 0.5881], ["Si", 0.992, 0.9936, 0.5905], ["Si", 0.1661, 0.3352, 0.5898], ["Si", 0.3425, 0.6782, 0.5933], ["Si", 0.3233, 0.1684, 0.5899], ["Si", 0.5033, 0.5039, 0.5883], ["Si", 0.6629, 0.8362, 0.587], ["Si", 0.4965, 0.0096, 0.5899], ["Si", 0.6614, 0.3276, 0.5921], ["Si", 0.8242, 0.6665, 0.5929], ["Si", 0.839, 0.1661, 0.5896], ["C", 0.1702, 0.6715, 0.58], ["C", 0.3303, 0.0055, 0.5756], ["C", 0.1582, 0.1655, 0.5765], ["C", 0.3348, 0.5061, 0.5782], ["C", 0.4975, 0.8409, 0.5767], ["C", 0.4967, 0.3315, 0.5777], ["C", 0.6663, 0.6694, 0.5755], ["C", 0.8321, 0.9984, 0.5761], ["C", 0.6696, 0.1681, 0.5779], ["C", 0.8332, 0.4995, 0.5817], ["C", 0.9941, 0.828, 0.5775], ["C", 0.001, 0.3355, 0.5764], ["Si", 0.1677, 0.6674, 0.5371], ["Si", 0.3328, 0.0012, 0.5356], ["Si", 0.1647, 0.1661, 0.5361], ["Si", 0.3336, 0.5018, 0.5368], ["Si", 0.4988, 0.8343, 0.5361], ["Si", 0.4991, 0.3323, 0.5365], ["Si", 0.6671, 0.6671, 0.5356], ["Si", 0.834, 0.0001, 0.5357], ["Si", 0.6673, 0.1669, 0.5366], ["Si", 0.8334, 0.4999, 0.5379], ["Si", 0.9985, 0.8319, 0.5364], ["Si", 0.0001, 0.3338, 0.5361], ["C", 0.1667, 0.5, 0.5232], ["C", 0.3333, 0.8333, 0.5232], ["C", 0.1667, 1.0, 0.5232], ["C", 0.3333, 0.3333, 0.5232], ["C", 0.5, 0.6667, 0.5232], ["C", 0.5, 0.1667, 0.5232], ["C", 0.6667, 0.5, 0.5232], ["C", 0.8333, 0.8333, 0.5232], ["C", 0.6667, 1.0, 0.5232], ["C", 0.8333, 0.3333, 0.5232], ["C", 0.0, 0.6667, 0.5232], ["C", 0.0, 0.1667, 0.5232], ["Si", 0.1667, 0.5, 0.4823], ["Si", 0.3333, 0.8333, 0.4823], ["Si", 0.1667, 1.0, 0.4823], ["Si", 0.3333, 0.3333, 0.4823], ["Si", 0.5, 0.6667, 0.4823], ["Si", 0.5, 0.1667, 0.4823], ["Si", 0.6667, 0.5, 0.4823], ["Si", 0.8333, 0.8333, 0.4823], ["Si", 0.6667, 1.0, 0.4823], ["Si", 0.8333, 0.3333, 0.4823], ["Si", 0.0, 0.6667, 0.4823], ["Si", 0.0, 0.1667, 0.4823], ["C", 0.1667, 0.6667, 0.4687], ["C", 0.3333, 0.0, 0.4687], ["C", 0.1667, 0.1667, 0.4687], ["C", 0.3333, 0.5, 0.4687], ["C", 0.5, 0.8333, 0.4687], ["C", 0.5, 0.3333, 0.4687], ["C", 0.6667, 0.6667, 0.4687], ["C", 0.8333, 0.0, 0.4687], ["C", 0.6667, 0.1667, 0.4687], ["C", 0.8333, 0.5, 0.4687], ["C", 0.0, 0.8333, 0.4687], ["C", 0.0, 0.3333, 0.4687], ["Si", 0.1667, 0.6667, 0.428], ["Si", 0.3333, 0.0, 0.428], ["Si", 0.1667, 0.1667, 0.428], ["Si", 0.3333, 0.5, 0.428], ["Si", 0.5, 0.8333, 0.428], ["Si", 0.5, 0.3333, 0.428], ["Si", 0.6667, 0.6667, 0.428], ["Si", 0.8333, 0.0, 0.428], ["Si", 0.6667, 0.1667, 0.428], ["Si", 0.8333, 0.5, 0.428], ["Si", 0.0, 0.8333, 0.428], ["Si", 0.0, 0.3333, 0.428], ["C", 1.0, 0.5, 0.4146], ["C", 0.1667, 0.8333, 0.4146], ["C", 0.0, 0.0, 0.4146], ["C", 0.1667, 0.3333, 0.4146], ["C", 0.3333, 0.6667, 0.4146], ["C", 0.3333, 0.1667, 0.4146], ["C", 0.5, 0.5, 0.4146], ["C", 0.6667, 0.8333, 0.4146], ["C", 0.5, 1.0, 0.4146], ["C", 0.6667, 0.3333, 0.4146], ["C", 0.8333, 0.6667, 0.4146], ["C", 0.8333, 0.1667, 0.4146], ["Si", 1.0, 0.5, 0.3737], ["Si", 0.1667, 0.8333, 0.3737], ["Si", 0.0, 0.0, 0.3737], ["Si", 0.1667, 0.3333, 0.3737], ["Si", 0.3333, 0.6667, 0.3737], ["Si", 0.3333, 0.1667, 0.3737], ["Si", 0.5, 0.5, 0.3737], ["Si", 0.6667, 0.8333, 0.3737], ["Si", 0.5, 1.0, 0.3737], ["Si", 0.6667, 0.3333, 0.3737], ["Si", 0.8333, 0.6667, 0.3737], ["Si", 0.8333, 0.1667, 0.3737], ["C", 0.1667, 0.6667, 0.3601], ["C", 0.3333, 0.0, 0.3601], ["C", 0.1667, 0.1667, 0.3601], ["C", 0.3333, 0.5, 0.3601], ["C", 0.5, 0.8333, 0.3601], ["C", 0.5, 0.3333, 0.3601], ["C", 0.6667, 0.6667, 0.3601], ["C", 0.8333, 0.0, 0.3601], ["C", 0.6667, 0.1667, 0.3601], ["C", 0.8333, 0.5, 0.3601], ["C", 0.0, 0.8333, 0.3601], ["C", 0.0, 0.3333, 0.3601], ["H", 0.1667, 0.6667, 0.3371], ["H", 0.3333, 0.0, 0.3371], ["H", 0.1667, 0.1667, 0.3371], ["H", 0.3333, 0.5, 0.3371], ["H", 0.5, 0.8333, 0.3371], ["H", 0.5, 0.3333, 0.3371], ["H", 0.6667, 0.6667, 0.3371], ["H", 0.8333, 0.0, 0.3371], ["H", 0.6667, 0.1667, 0.3371], ["H", 0.8333, 0.5, 0.3371], ["H", 0.0, 0.8333, 0.3371], ["H", 0.0, 0.3333, 0.3371], ["Si", 0.9983, 0.4942, 0.9997], ["Si", 0.164, 0.8315, 0.0068], ["Si", 0.0028, 0.0048, 0.0014], ["Si", 0.1551, 0.3267, 0.9981], ["Si", 0.3353, 0.6893, 0.9966], ["Si", 0.3307, 0.1627, 0.0015], ["Si", 0.4976, 0.4904, 0.9955], ["Si", 0.6683, 0.8382, 0.002], ["Si", 0.508, 0.008, 0.0026], ["Si", 0.6667, 0.3315, 0.0009], ["Si", 0.8245, 0.6635, 0.9992], ["Si", 0.8331, 0.1684, 0.002], ["C", 0.1633, 0.6641, 0.0131], ["C", 0.3329, 0.9977, 0.0144], ["C", 0.1687, 0.1698, 0.0141], ["C", 0.3307, 0.5039, 0.0066], ["C", 0.5011, 0.8367, 0.0144], ["C", 0.498, 0.3307, 0.013], ["C", 0.6594, 0.6626, 0.0125], ["C", 0.8362, 0.0023, 0.0145], ["C", 0.6695, 0.1708, 0.0165], ["C", 0.8335, 0.5019, 0.0122], ["C", 0.9958, 0.832, 0.0122], ["C", 0.999, 0.3337, 0.015], ["Si", 0.1665, 0.6653, 0.0548], ["Si", 0.3337, 1.0, 0.0555], ["Si", 0.167, 0.1683, 0.0546], ["Si", 0.3335, 0.5014, 0.0523], ["Si", 0.5, 0.8331, 0.0547], ["Si", 0.4997, 0.3336, 0.0541], ["Si", 0.6642, 0.6647, 0.0539], ["Si", 0.834, 0.0011, 0.0549], ["Si", 0.6676, 0.1676, 0.0557], ["Si", 0.8331, 0.4999, 0.0539], ["Si", 0.9985, 0.8327, 0.0548], ["Si", 0.9998, 0.3333, 0.0548], ["C", 0.1667, 0.5, 0.0677], ["C", 0.3333, 0.8333, 0.0677], ["C", 0.1667, 1.0, 0.0677], ["C", 0.3333, 0.3333, 0.0677], ["C", 0.5, 0.6667, 0.0677], ["C", 0.5, 0.1667, 0.0677], ["C", 0.6667, 0.5, 0.0677], ["C", 0.8333, 0.8333, 0.0677], ["C", 0.6667, 1.0, 0.0677], ["C", 0.8333, 0.3333, 0.0677], ["C", 0.0, 0.6667, 0.0677], ["C", 0.0, 0.1667, 0.0677], ["Si", 0.1667, 0.5, 0.1086], ["Si", 0.3333, 0.8333, 0.1086], ["Si", 0.1667, 1.0, 0.1086], ["Si", 0.3333, 0.3333, 0.1086], ["Si", 0.5, 0.6667, 0.1086], ["Si", 0.5, 0.1667, 0.1086], ["Si", 0.6667, 0.5, 0.1086], ["Si", 0.8333, 0.8333, 0.1086], ["Si", 0.6667, 1.0, 0.1086], ["Si", 0.8333, 0.3333, 0.1086], ["Si", 0.0, 0.6667, 0.1086], ["Si", 0.0, 0.1667, 0.1086], ["C", 0.1667, 0.6667, 0.1222], ["C", 0.3333, 0.0, 0.1222], ["C", 0.1667, 0.1667, 0.1222], ["C", 0.3333, 0.5, 0.1222], ["C", 0.5, 0.8333, 0.1222], ["C", 0.5, 0.3333, 0.1222], ["C", 0.6667, 0.6667, 0.1222], ["C", 0.8333, 0.0, 0.1222], ["C", 0.6667, 0.1667, 0.1222], ["C", 0.8333, 0.5, 0.1222], ["C", 0.0, 0.8333, 0.1222], ["C", 0.0, 0.3333, 0.1222], ["Si", 0.1667, 0.6667, 0.1629], ["Si", 0.3333, 0.0, 0.1629], ["Si", 0.1667, 0.1667, 0.1629], ["Si", 0.3333, 0.5, 0.1629], ["Si", 0.5, 0.8333, 0.1629], ["Si", 0.5, 0.3333, 0.1629], ["Si", 0.6667, 0.6667, 0.1629], ["Si", 0.8333, 0.0, 0.1629], ["Si", 0.6667, 0.1667, 0.1629], ["Si", 0.8333, 0.5, 0.1629], ["Si", 0.0, 0.8333, 0.1629], ["Si", 0.0, 0.3333, 0.1629], ["C", 1.0, 0.5, 0.1763], ["C", 0.1667, 0.8333, 0.1763], ["C", 0.0, 0.0, 0.1763], ["C", 0.1667, 0.3333, 0.1763], ["C", 0.3333, 0.6667, 0.1763], ["C", 0.3333, 0.1667, 0.1763], ["C", 0.5, 0.5, 0.1763], ["C", 0.6667, 0.8333, 0.1763], ["C", 0.5, 1.0, 0.1763], ["C", 0.6667, 0.3333, 0.1763], ["C", 0.8333, 0.6667, 0.1763], ["C", 0.8333, 0.1667, 0.1763], ["Si", 1.0, 0.5, 0.2172], ["Si", 0.1667, 0.8333, 0.2172], ["Si", 0.0, 0.0, 0.2172], ["Si", 0.1667, 0.3333, 0.2172], ["Si", 0.3333, 0.6667, 0.2172], ["Si", 0.3333, 0.1667, 0.2172], ["Si", 0.5, 0.5, 0.2172], ["Si", 0.6667, 0.8333, 0.2172], ["Si", 0.5, 1.0, 0.2172], ["Si", 0.6667, 0.3333, 0.2172], ["Si", 0.8333, 0.6667, 0.2172], ["Si", 0.8333, 0.1667, 0.2172], ["C", 0.1667, 0.6667, 0.2308], ["C", 0.3333, 0.0, 0.2308], ["C", 0.1667, 0.1667, 0.2308], ["C", 0.3333, 0.5, 0.2308], ["C", 0.5, 0.8333, 0.2308], ["C", 0.5, 0.3333, 0.2308], ["C", 0.6667, 0.6667, 0.2308], ["C", 0.8333, 0.0, 0.2308], ["C", 0.6667, 0.1667, 0.2308], ["C", 0.8333, 0.5, 0.2308], ["C", 0.0, 0.8333, 0.2308], ["C", 0.0, 0.3333, 0.2308], ["H", 0.1667, 0.6667, 0.2538], ["H", 0.3333, 0.0, 0.2538], ["H", 0.1667, 0.1667, 0.2538], ["H", 0.3333, 0.5, 0.2538], ["H", 0.5, 0.8333, 0.2538], ["H", 0.5, 0.3333, 0.2538], ["H", 0.6667, 0.6667, 0.2538], ["H", 0.8333, 0.0, 0.2538], ["H", 0.6667, 0.1667, 0.2538], ["H", 0.8333, 0.5, 0.2538], ["H", 0.0, 0.8333, 0.2538], ["H", 0.0, 0.3333, 0.2538], ["B", 0.657, 0.8465, 0.739], ["N", 0.4763, 0.134, 0.8277], ["N", 0.0912, 0.277, 0.9627], ["N", 0.8209, 0.8448, 0.6708], ["N", 0.6451, 0.7084, 0.9299], ["B", 0.2788, 0.7905, 0.8589], ["B", 0.4641, 0.8097, 0.8996], ["O", 0.1057, 0.739, 0.7247], ["N", 0.5914, 0.4128, 0.814], ["N", 0.2691, 0.7127, 0.758], ["N", 0.1218, 0.9755, 0.7367], ["B", 0.2691, 0.3243, 0.7168], ["N", 0.5, 0.7074, 0.8872], ["B", 0.6316, 0.442, 0.7823], ["O", 0.0988, 0.7262, 0.9486], ["O", 0.3864, 0.4565, 0.706], ["B", 0.3506, 0.1115, 0.9402], ["N", 0.3867, 0.7171, 0.6308], ["O", 0.1929, 0.8976, 0.6254], ["B", 0.4613, 0.3115, 0.7396], ["O", 0.0925, 0.4233, 0.8762], ["N", 0.9099, 0.3907, 0.786], ["N", 0.7115, 0.8356, 0.7117], ["B", 0.0554, 0.6963, 0.8326], ["B", 0.8363, 0.9733, 0.8661], ["N", 0.7254, 0.1764, 0.7117], ["B", 0.3659, 0.8107, 0.7739], ["O", 0.7349, 0.1499, 0.659], ["O", 0.0513, 0.5507, 0.9134], ["N", 0.5315, 0.4764, 0.9581], ["O", 0.5366, 0.289, 0.7187], ["O", 0.2992, 0.0027, 0.7906], ["B", 0.6313, 0.8269, 0.9402], ["B", 0.2465, 0.8224, 0.9478], ["O", 0.585, 0.5549, 0.6707], ["B", 0.8571, 0.1521, 0.6519], ["B", 0.6761, 0.7577, 0.7868], ["B", 0.8236, 0.2372, 0.7812], ["B", 0.3389, 0.039, 0.8481], ["N", 0.7036, 0.8485, 0.8531], ["B", 0.1689, 0.5326, 0.6923], ["B", 0.4426, 0.4569, 0.6793], ["B", 0.6376, 0.5795, 0.6424], ["O", 0.8823, 0.1596, 0.6231], ["N", 0.3498, 0.8299, 0.8885], ["N", 0.4704, 0.9235, 0.7904], ["N", 0.9425, 0.9768, 0.8463], ["O", 0.0518, 0.4872, 0.6269], ["B", 0.6769, 0.1717, 0.6846], ["B", 0.017, 0.4735, 0.8073], ["N", 0.7882, 0.8905, 0.7992], ["B", 0.2102, 0.0401, 0.8037], ["O", 0.8505, 0.0806, 0.8851], ["B", 0.4059, 0.2048, 0.8905], ["B", 0.6635, 0.6159, 0.9507], ["B", 0.0371, 0.4284, 0.9018], ["N", 0.3525, 0.0625, 0.8806], ["O", 0.3231, 0.0785, 0.7023], ["N", 0.3442, 0.7905, 0.9638], ["B", 0.8668, 0.0247, 0.7819], ["B", 0.5586, 0.1728, 0.643], ["N", 0.79, 0.6795, 0.6307], ["N", 0.3145, 0.9633, 0.931], ["O", 0.5226, 0.3915, 0.7635], ["N", 0.472, 0.035, 0.6266], ["B", 0.3225, 0.7348, 0.6584], ["N", 0.5511, 0.0439, 0.9667], ["B", 0.0601, 0.9445, 0.8417], ["B", 0.6861, 0.1823, 0.9623], ["O", 0.9118, 0.7713, 0.7147], ["B", 0.8824, 0.5118, 0.7879], ["B", 0.5306, 0.2724, 0.8232], ["B", 0.4663, 0.1832, 0.6977], ["B", 0.544, 0.6341, 0.9076], ["B", 0.6934, 0.1161, 0.7379], ["O", 0.5272, 0.5106, 0.6231], ["O", 0.8806, 0.1519, 0.7909], ["O", 0.5689, 0.8274, 0.6681], ["B", 0.5853, 0.5391, 0.8246], ["O", 0.3088, 0.8549, 0.6622], ["O", 0.0867, 0.4374, 0.8271], ["N", 0.5508, 0.1807, 0.6743], ["N", 0.2687, 0.1533, 0.6274], ["O", 0.0161, 0.0135, 0.9662], ["N", 0.1785, 0.3423, 0.6274], ["B", 0.1113, 0.4163, 0.6421], ["O", 0.7744, 0.525, 0.7756], ["O", 0.9618, 0.2963, 0.9175], ["O", 0.0143, 0.7965, 0.8396], ["O", 0.6342, 0.7411, 0.7591], ["N", 0.2083, 0.0502, 0.835], ["O", 0.7949, 0.6628, 0.9641], ["N", 0.9957, 0.9562, 0.6285], ["B", 0.3365, 0.9511, 0.8998], ["B", 0.9722, 0.3135, 0.9543], ["B", 0.1731, 0.6657, 0.7348], ["N", 0.3266, 0.8982, 0.8378], ["O", 0.6732, 0.3052, 0.9657], ["O", 0.9282, 0.0147, 0.7561], ["B", 0.8291, 0.8159, 0.7014], ["B", 0.3345, 0.9366, 0.6387], ["O", 0.3181, 0.139, 0.967], ["B", 0.87, 0.8247, 0.6434], ["N", 0.8263, 0.1918, 0.9644], ["B", 0.1127, 0.5127, 0.8527], ["N", 0.6817, 0.17, 0.7685], ["O", 0.0123, 0.1042, 0.9219], ["B", 0.5829, 0.7126, 0.8624], ["O", 0.1269, 0.2573, 0.7085], ["O", 0.9517, 0.1497, 0.6718], ["N", 0.5438, 0.8784, 0.9263], ["B", 0.6901, 0.843, 0.6815], ["O", 0.1342, 0.5362, 0.7201], ["N", 0.5532, 0.5646, 0.8532], ["B", 0.2638, 0.2822, 0.6395], ["O", 0.6794, 0.869, 0.9677], ["N", 0.9978, 0.6006, 0.8084], ["N", 0.4142, 0.2387, 0.9215], ["B", 0.0495, 0.8271, 0.7252], ["B", 0.4805, 0.915, 0.9503], ["B", 0.5387, 0.7957, 0.6394], ["N", 0.6364, 0.9627, 0.7474], ["B", 0.5929, 0.0119, 0.7724], ["O", 0.4557, 0.3103, 0.8688], ["B", 0.1472, 0.0101, 0.6304], ["O", 0.6369, 0.3002, 0.6273], ["N", 0.096, 0.4096, 0.6733], ["N", 0.3046, 0.2427, 0.7363], ["O", 0.3505, 0.3391, 0.6627], ["N", 0.0091, 0.4687, 0.9627], ["B", 0.8088, 0.8927, 0.8296], ["B", 0.2473, 0.0936, 0.7251], ["B", 0.0559, 0.0161, 0.76], ["B", 0.0539, 0.2701, 0.6855], ["B", 0.9425, 0.1568, 0.9066], ["B", 0.4971, 0.4505, 0.875], ["O", 0.1073, 0.0516, 0.7875], ["O", 0.6563, 0.8416, 0.6223], ["O", 0.2892, 0.65, 0.6813], ["N", 0.4943, 0.4831, 0.9049], ["B", 0.0497, 0.58, 0.9422], ["N", 0.1391, 0.6582, 0.8534], ["B", 0.3978, 0.984, 0.8103], ["B", 0.4733, 0.3925, 0.9299], ["B", 0.0463, 0.1345, 0.9509], ["O", 0.6087, 0.6365, 0.8036]]}, "structure_after_r2scan": {"lattice_angstrom": [[9.228, 5.328, 0.0], [-9.228, 5.328, 0.0], [0.0, 0.0, 46.377]], "sites_fractional": [["Si", 0.0104, 0.4973, 0.5934], ["Si", 0.1682, 0.8391, 0.5888], ["Si", 0.9937, 0.993, 0.5911], ["Si", 0.1676, 0.3337, 0.5904], ["Si", 0.3449, 0.6769, 0.5938], ["Si", 0.3257, 0.1666, 0.5904], ["Si", 0.5052, 0.5031, 0.5887], ["Si", 0.6647, 0.835, 0.5872], ["Si", 0.4985, 0.0084, 0.5906], ["Si", 0.663, 0.3264, 0.5932], ["Si", 0.826, 0.6652, 0.5931], ["Si", 0.8401, 0.1642, 0.5898], ["C", 0.1717, 0.6708, 0.5801], ["C", 0.3316, 0.0035, 0.5758], ["C", 0.1603, 0.1645, 0.5765], ["C", 0.3363, 0.5048, 0.5782], ["C", 0.4993, 0.8396, 0.5766], ["C", 0.4988, 0.3308, 0.5778], ["C", 0.6676, 0.6684, 0.5754], ["C", 0.8335, 0.9971, 0.5758], ["C", 0.671, 0.1674, 0.5781], ["C", 0.835, 0.4981, 0.5819], ["C", 0.9962, 0.8277, 0.5774], ["C", 0.0022, 0.3343, 0.5766], ["Si", 0.1679, 0.6672, 0.5375], ["Si", 0.3331, 0.001, 0.5359], ["Si", 0.1648, 0.166, 0.5364], ["Si", 0.334, 0.5017, 0.5371], ["Si", 0.4991, 0.8342, 0.5364], ["Si", 0.4994, 0.332, 0.5369], ["Si", 0.6673, 0.667, 0.5358], ["Si", 0.8342, 0.9996, 0.5359], ["Si", 0.6675, 0.1666, 0.537], ["Si", 0.8337, 0.4994, 0.5383], ["Si", 0.9986, 0.8316, 0.5367], ["Si", 0.0003, 0.3336, 0.5365], ["C", 0.1667, 0.5, 0.5232], ["C", 0.3333, 0.8333, 0.5232], ["C", 0.1667, 1.0, 0.5232], ["C", 0.3333, 0.3333, 0.5232], ["C", 0.5, 0.6667, 0.5232], ["C", 0.5, 0.1667, 0.5232], ["C", 0.6667, 0.5, 0.5232], ["C", 0.8333, 0.8333, 0.5232], ["C", 0.6667, 1.0, 0.5232], ["C", 0.8333, 0.3333, 0.5232], ["C", 0.0, 0.6667, 0.5232], ["C", 0.0, 0.1667, 0.5232], ["Si", 0.1667, 0.5, 0.4823], ["Si", 0.3333, 0.8333, 0.4823], ["Si", 0.1667, 1.0, 0.4823], ["Si", 0.3333, 0.3333, 0.4823], ["Si", 0.5, 0.6667, 0.4823], ["Si", 0.5, 0.1667, 0.4823], ["Si", 0.6667, 0.5, 0.4823], ["Si", 0.8333, 0.8333, 0.4823], ["Si", 0.6667, 1.0, 0.4823], ["Si", 0.8333, 0.3333, 0.4823], ["Si", 0.0, 0.6667, 0.4823], ["Si", 0.0, 0.1667, 0.4823], ["C", 0.1667, 0.6667, 0.4687], ["C", 0.3333, 0.0, 0.4687], ["C", 0.1667, 0.1667, 0.4687], ["C", 0.3333, 0.5, 0.4687], ["C", 0.5, 0.8333, 0.4687], ["C", 0.5, 0.3333, 0.4687], ["C", 0.6667, 0.6667, 0.4687], ["C", 0.8333, 0.0, 0.4687], ["C", 0.6667, 0.1667, 0.4687], ["C", 0.8333, 0.5, 0.4687], ["C", 0.0, 0.8333, 0.4687], ["C", 0.0, 0.3333, 0.4687], ["Si", 0.1667, 0.6667, 0.428], ["Si", 0.3333, 0.0, 0.428], ["Si", 0.1667, 0.1667, 0.428], ["Si", 0.3333, 0.5, 0.428], ["Si", 0.5, 0.8333, 0.428], ["Si", 0.5, 0.3333, 0.428], ["Si", 0.6667, 0.6667, 0.428], ["Si", 0.8333, 0.0, 0.428], ["Si", 0.6667, 0.1667, 0.428], ["Si", 0.8333, 0.5, 0.428], ["Si", 0.0, 0.8333, 0.428], ["Si", 0.0, 0.3333, 0.428], ["C", 1.0, 0.5, 0.4146], ["C", 0.1667, 0.8333, 0.4146], ["C", 0.0, 0.0, 0.4146], ["C", 0.1667, 0.3333, 0.4146], ["C", 0.3333, 0.6667, 0.4146], ["C", 0.3333, 0.1667, 0.4146], ["C", 0.5, 0.5, 0.4146], ["C", 0.6667, 0.8333, 0.4146], ["C", 0.5, 1.0, 0.4146], ["C", 0.6667, 0.3333, 0.4146], ["C", 0.8333, 0.6667, 0.4146], ["C", 0.8333, 0.1667, 0.4146], ["Si", 1.0, 0.5, 0.3737], ["Si", 0.1667, 0.8333, 0.3737], ["Si", 0.0, 0.0, 0.3737], ["Si", 0.1667, 0.3333, 0.3737], ["Si", 0.3333, 0.6667, 0.3737], ["Si", 0.3333, 0.1667, 0.3737], ["Si", 0.5, 0.5, 0.3737], ["Si", 0.6667, 0.8333, 0.3737], ["Si", 0.5, 1.0, 0.3737], ["Si", 0.6667, 0.3333, 0.3737], ["Si", 0.8333, 0.6667, 0.3737], ["Si", 0.8333, 0.1667, 0.3737], ["C", 0.1667, 0.6667, 0.3601], ["C", 0.3333, 0.0, 0.3601], ["C", 0.1667, 0.1667, 0.3601], ["C", 0.3333, 0.5, 0.3601], ["C", 0.5, 0.8333, 0.3601], ["C", 0.5, 0.3333, 0.3601], ["C", 0.6667, 0.6667, 0.3601], ["C", 0.8333, 0.0, 0.3601], ["C", 0.6667, 0.1667, 0.3601], ["C", 0.8333, 0.5, 0.3601], ["C", 0.0, 0.8333, 0.3601], ["C", 0.0, 0.3333, 0.3601], ["H", 0.1667, 0.6667, 0.3371], ["H", 0.3333, 0.0, 0.3371], ["H", 0.1667, 0.1667, 0.3371], ["H", 0.3333, 0.5, 0.3371], ["H", 0.5, 0.8333, 0.3371], ["H", 0.5, 0.3333, 0.3371], ["H", 0.6667, 0.6667, 0.3371], ["H", 0.8333, 0.0, 0.3371], ["H", 0.6667, 0.1667, 0.3371], ["H", 0.8333, 0.5, 0.3371], ["H", 0.0, 0.8333, 0.3371], ["H", 0.0, 0.3333, 0.3371], ["Si", 0.9995, 0.4931, 0.9992], ["Si", 0.1662, 0.8324, 0.0037], ["Si", 0.0022, 0.0012, 0.0013], ["Si", 0.1552, 0.3238, 0.9978], ["Si", 0.3348, 0.6863, 0.9966], ["Si", 0.3311, 0.1611, 0.0012], ["Si", 0.499, 0.4886, 0.9953], ["Si", 0.6688, 0.8363, 0.0016], ["Si", 0.5072, 0.0064, 0.0024], ["Si", 0.6666, 0.33, 0.0005], ["Si", 0.8261, 0.6632, 0.9991], ["Si", 0.8335, 0.1662, 0.0015], ["C", 0.1635, 0.6634, 0.0131], ["C", 0.3344, 0.9984, 0.0146], ["C", 0.1686, 0.1674, 0.0142], ["C", 0.3312, 0.5017, 0.0064], ["C", 0.5017, 0.8352, 0.0144], ["C", 0.4983, 0.3293, 0.0131], ["C", 0.6601, 0.6616, 0.0127], ["C", 0.836, 0.0004, 0.0145], ["C", 0.6701, 0.1696, 0.0164], ["C", 0.8338, 0.5002, 0.0121], ["C", 0.9958, 0.8301, 0.0127], ["C", 0.9996, 0.3321, 0.0149], ["Si", 0.1662, 0.6657, 0.0541], ["Si", 0.3334, 0.9995, 0.055], ["Si", 0.167, 0.1677, 0.0544], ["Si", 0.3332, 0.5008, 0.0521], ["Si", 0.4998, 0.8329, 0.0545], ["Si", 0.4997, 0.333, 0.0539], ["Si", 0.6644, 0.6646, 0.0537], ["Si", 0.8341, 0.0008, 0.0547], ["Si", 0.6675, 0.1673, 0.0555], ["Si", 0.8334, 0.4997, 0.0536], ["Si", 0.999, 0.8322, 0.0543], ["Si", 0.9998, 0.3331, 0.0546], ["C", 0.1667, 0.5, 0.0677], ["C", 0.3333, 0.8333, 0.0677], ["C", 0.1667, 1.0, 0.0677], ["C", 0.3333, 0.3333, 0.0677], ["C", 0.5, 0.6667, 0.0677], ["C", 0.5, 0.1667, 0.0677], ["C", 0.6667, 0.5, 0.0677], ["C", 0.8333, 0.8333, 0.0677], ["C", 0.6667, 1.0, 0.0677], ["C", 0.8333, 0.3333, 0.0677], ["C", 0.0, 0.6667, 0.0677], ["C", 0.0, 0.1667, 0.0677], ["Si", 0.1667, 0.5, 0.1086], ["Si", 0.3333, 0.8333, 0.1086], ["Si", 0.1667, 1.0, 0.1086], ["Si", 0.3333, 0.3333, 0.1086], ["Si", 0.5, 0.6667, 0.1086], ["Si", 0.5, 0.1667, 0.1086], ["Si", 0.6667, 0.5, 0.1086], ["Si", 0.8333, 0.8333, 0.1086], ["Si", 0.6667, 1.0, 0.1086], ["Si", 0.8333, 0.3333, 0.1086], ["Si", 0.0, 0.6667, 0.1086], ["Si", 0.0, 0.1667, 0.1086], ["C", 0.1667, 0.6667, 0.1222], ["C", 0.3333, 0.0, 0.1222], ["C", 0.1667, 0.1667, 0.1222], ["C", 0.3333, 0.5, 0.1222], ["C", 0.5, 0.8333, 0.1222], ["C", 0.5, 0.3333, 0.1222], ["C", 0.6667, 0.6667, 0.1222], ["C", 0.8333, 0.0, 0.1222], ["C", 0.6667, 0.1667, 0.1222], ["C", 0.8333, 0.5, 0.1222], ["C", 0.0, 0.8333, 0.1222], ["C", 0.0, 0.3333, 0.1222], ["Si", 0.1667, 0.6667, 0.1629], ["Si", 0.3333, 0.0, 0.1629], ["Si", 0.1667, 0.1667, 0.1629], ["Si", 0.3333, 0.5, 0.1629], ["Si", 0.5, 0.8333, 0.1629], ["Si", 0.5, 0.3333, 0.1629], ["Si", 0.6667, 0.6667, 0.1629], ["Si", 0.8333, 0.0, 0.1629], ["Si", 0.6667, 0.1667, 0.1629], ["Si", 0.8333, 0.5, 0.1629], ["Si", 0.0, 0.8333, 0.1629], ["Si", 0.0, 0.3333, 0.1629], ["C", 1.0, 0.5, 0.1763], ["C", 0.1667, 0.8333, 0.1763], ["C", 0.0, 0.0, 0.1763], ["C", 0.1667, 0.3333, 0.1763], ["C", 0.3333, 0.6667, 0.1763], ["C", 0.3333, 0.1667, 0.1763], ["C", 0.5, 0.5, 0.1763], ["C", 0.6667, 0.8333, 0.1763], ["C", 0.5, 1.0, 0.1763], ["C", 0.6667, 0.3333, 0.1763], ["C", 0.8333, 0.6667, 0.1763], ["C", 0.8333, 0.1667, 0.1763], ["Si", 1.0, 0.5, 0.2172], ["Si", 0.1667, 0.8333, 0.2172], ["Si", 0.0, 0.0, 0.2172], ["Si", 0.1667, 0.3333, 0.2172], ["Si", 0.3333, 0.6667, 0.2172], ["Si", 0.3333, 0.1667, 0.2172], ["Si", 0.5, 0.5, 0.2172], ["Si", 0.6667, 0.8333, 0.2172], ["Si", 0.5, 1.0, 0.2172], ["Si", 0.6667, 0.3333, 0.2172], ["Si", 0.8333, 0.6667, 0.2172], ["Si", 0.8333, 0.1667, 0.2172], ["C", 0.1667, 0.6667, 0.2308], ["C", 0.3333, 0.0, 0.2308], ["C", 0.1667, 0.1667, 0.2308], ["C", 0.3333, 0.5, 0.2308], ["C", 0.5, 0.8333, 0.2308], ["C", 0.5, 0.3333, 0.2308], ["C", 0.6667, 0.6667, 0.2308], ["C", 0.8333, 0.0, 0.2308], ["C", 0.6667, 0.1667, 0.2308], ["C", 0.8333, 0.5, 0.2308], ["C", 0.0, 0.8333, 0.2308], ["C", 0.0, 0.3333, 0.2308], ["H", 0.1667, 0.6667, 0.2538], ["H", 0.3333, 0.0, 0.2538], ["H", 0.1667, 0.1667, 0.2538], ["H", 0.3333, 0.5, 0.2538], ["H", 0.5, 0.8333, 0.2538], ["H", 0.5, 0.3333, 0.2538], ["H", 0.6667, 0.6667, 0.2538], ["H", 0.8333, 0.0, 0.2538], ["H", 0.6667, 0.1667, 0.2538], ["H", 0.8333, 0.5, 0.2538], ["H", 0.0, 0.8333, 0.2538], ["H", 0.0, 0.3333, 0.2538], ["B", 0.6518, 0.8285, 0.739], ["N", 0.4799, 0.1276, 0.8315], ["N", 0.0896, 0.2709, 0.9626], ["N", 0.826, 0.8414, 0.671], ["N", 0.6477, 0.7038, 0.9295], ["B", 0.2814, 0.7807, 0.8597], ["B", 0.4619, 0.8007, 0.9005], ["O", 0.0986, 0.7155, 0.7267], ["N", 0.5934, 0.3992, 0.8188], ["N", 0.2666, 0.7022, 0.7618], ["N", 0.1247, 0.9582, 0.7377], ["B", 0.2769, 0.3106, 0.7173], ["N", 0.4963, 0.6975, 0.8877], ["B", 0.6238, 0.4042, 0.7871], ["O", 0.0983, 0.7191, 0.9471], ["O", 0.3968, 0.4421, 0.7067], ["B", 0.3513, 0.1087, 0.9403], ["N", 0.3919, 0.7177, 0.6309], ["O", 0.1964, 0.8941, 0.6255], ["B", 0.4585, 0.2782, 0.7436], ["O", 0.1134, 0.4174, 0.8772], ["N", 0.9173, 0.3694, 0.7867], ["N", 0.7123, 0.8224, 0.7119], ["B", 0.0575, 0.6767, 0.8331], ["B", 0.837, 0.9633, 0.8659], ["N", 0.7411, 0.1594, 0.7115], ["B", 0.3663, 0.8037, 0.7769], ["O", 0.7473, 0.1633, 0.6585], ["O", 0.0606, 0.5444, 0.9127], ["N", 0.5349, 0.4743, 0.958], ["O", 0.5354, 0.249, 0.7238], ["O", 0.3149, 0.01, 0.7918], ["B", 0.6341, 0.8215, 0.9401], ["B", 0.2443, 0.8199, 0.9486], ["O", 0.5934, 0.546, 0.6709], ["B", 0.8643, 0.1542, 0.6518], ["B", 0.6762, 0.7381, 0.7868], ["B", 0.8318, 0.2168, 0.782], ["B", 0.3411, 0.0291, 0.8491], ["N", 0.6989, 0.8418, 0.8531], ["B", 0.1793, 0.529, 0.6936], ["B", 0.4513, 0.4472, 0.68], ["B", 0.643, 0.5755, 0.6427], ["O", 0.8844, 0.1537, 0.6226], ["N", 0.3485, 0.8226, 0.8898], ["N", 0.4771, 0.9186, 0.7922], ["N", 0.9385, 0.9513, 0.8473], ["O", 0.0584, 0.4871, 0.6271], ["B", 0.6877, 0.1683, 0.6859], ["B", 0.0219, 0.4544, 0.8082], ["N", 0.7911, 0.8677, 0.7997], ["B", 0.2154, 0.0333, 0.8046], ["O", 0.8567, 0.0768, 0.884], ["B", 0.4159, 0.1977, 0.8906], ["B", 0.6667, 0.614, 0.9505], ["B", 0.0489, 0.4222, 0.9015], ["N", 0.3526, 0.0552, 0.8815], ["O", 0.3205, 0.0631, 0.7016], ["N", 0.3441, 0.7867, 0.964], ["B", 0.871, 0.0026, 0.7832], ["B", 0.5688, 0.1697, 0.6449], ["N", 0.7939, 0.6764, 0.6305], ["N", 0.3103, 0.9599, 0.9316], ["O", 0.5101, 0.3448, 0.769], ["N", 0.4761, 0.0337, 0.6272], ["B", 0.3276, 0.7315, 0.659], ["N", 0.553, 0.039, 0.9665], ["B", 0.0605, 0.9254, 0.8423], ["B", 0.6858, 0.1785, 0.962], ["O", 0.9162, 0.7604, 0.7137], ["B", 0.8797, 0.4833, 0.7897], ["B", 0.5245, 0.2694, 0.8347], ["B", 0.4673, 0.1617, 0.7], ["B", 0.5449, 0.627, 0.9075], ["B", 0.6966, 0.0962, 0.7377], ["O", 0.5317, 0.512, 0.6232], ["O", 0.8841, 0.129, 0.7925], ["O", 0.5752, 0.8265, 0.6683], ["B", 0.5896, 0.5291, 0.8255], ["O", 0.3114, 0.8503, 0.6626], ["O", 0.0951, 0.4215, 0.828], ["N", 0.5575, 0.1736, 0.6761], ["N", 0.2687, 0.1498, 0.6271], ["O", 0.0159, 0.0079, 0.9662], ["N", 0.1829, 0.3414, 0.6278], ["B", 0.1171, 0.4153, 0.6431], ["O", 0.7639, 0.4851, 0.7783], ["O", 0.9634, 0.2898, 0.9167], ["O", 0.0189, 0.7792, 0.8404], ["O", 0.6344, 0.7255, 0.7591], ["N", 0.2076, 0.0357, 0.836], ["O", 0.7971, 0.66, 0.9641], ["N", 0.9985, 0.9523, 0.6285], ["B", 0.3347, 0.9439, 0.9008], ["B", 0.9731, 0.3095, 0.9543], ["B", 0.1772, 0.6546, 0.7376], ["N", 0.3286, 0.8893, 0.8388], ["O", 0.6713, 0.3004, 0.9655], ["O", 0.9292, 0.9945, 0.7567], ["B", 0.8322, 0.8068, 0.7017], ["B", 0.3396, 0.9341, 0.6396], ["O", 0.3183, 0.1412, 0.9667], ["B", 0.8729, 0.8202, 0.6439], ["N", 0.8266, 0.1901, 0.9642], ["B", 0.126, 0.501, 0.8528], ["N", 0.6929, 0.151, 0.7681], ["O", 0.0129, 0.0978, 0.9218], ["B", 0.5817, 0.7064, 0.8627], ["O", 0.1363, 0.2477, 0.7075], ["O", 0.9594, 0.149, 0.6707], ["N", 0.5438, 0.8701, 0.9269], ["B", 0.6951, 0.8384, 0.6822], ["O", 0.1521, 0.5312, 0.7217], ["N", 0.5593, 0.5606, 0.8539], ["B", 0.2675, 0.28, 0.6399], ["O", 0.6845, 0.865, 0.9675], ["N", 0.9953, 0.577, 0.8098], ["N", 0.4227, 0.2348, 0.9213], ["B", 0.0492, 0.8097, 0.7262], ["B", 0.483, 0.9078, 0.9509], ["B", 0.5443, 0.7954, 0.6398], ["N", 0.6216, 0.9396, 0.7462], ["B", 0.5938, 0.9958, 0.7725], ["O", 0.4806, 0.3063, 0.8678], ["B", 0.1492, 0.007, 0.6308], ["O", 0.6394, 0.2981, 0.6281], ["N", 0.103, 0.4072, 0.6742], ["N", 0.3064, 0.2256, 0.7366], ["O", 0.3589, 0.3365, 0.662], ["N", 0.0113, 0.465, 0.9623], ["B", 0.806, 0.8726, 0.8303], ["B", 0.2466, 0.0759, 0.7254], ["B", 0.0587, 0.0002, 0.7607], ["B", 0.062, 0.266, 0.6857], ["B", 0.9448, 0.1512, 0.9059], ["B", 0.511, 0.4482, 0.8748], ["O", 0.11, 0.0391, 0.7883], ["O", 0.6609, 0.842, 0.6222], ["O", 0.2971, 0.6463, 0.6817], ["N", 0.5029, 0.477, 0.9045], ["B", 0.0537, 0.5744, 0.9412], ["N", 0.1488, 0.6452, 0.8531], ["B", 0.4101, 0.9884, 0.8115], ["B", 0.4805, 0.3883, 0.9297], ["B", 0.0456, 0.1284, 0.9507], ["O", 0.6043, 0.6167, 0.8033]]}, "definitions": "The barrier for holes is the channel's valence edge less the insulator's, and that for electrons is the insulator's conduction edge less the channel's. By our own rule, the glass's valence edge passes over one filled level for every 20 anions, which in oxides usually puts it 0.2 to 0.7 eV under the highest, and with nitrogen can put it further. Its conduction edge passes over up to as many empty levels that are spread over fewer than ten atoms.", "run_times": ["r²SCAN and HSE06 on the channel's crystal (8 atoms): 8 s on 16 vCPUs (Intel Xeon).", "melt, quench and vibrations of the glass with PET-MAD, 6 runs (143 atoms): 3,389 to 4,560 s each on 4 vCPUs (AMD EPYC).", "r²SCAN relaxation of the glass in the DFT code, 6 runs (143 atoms): 222 to 706 s each on 16 vCPUs (AMD EPYC).", "levels of the glass in the DFT code, once with HSE06 and twice with dielectric-dependent PBE0, 6 runs (143 atoms): 237 to 457 s each on 16 vCPUs (AMD EPYC, Intel Xeon).", "melt and quench of the insulator on the channel with PET-MAD, 10 runs (314 atoms): 1,373 to 3,285 s each on 16 vCPUs (AMD EPYC).", "r²SCAN relaxation of the stack in the DFT code, 10 runs (410 atoms): 186 to 609 s each on 16 vCPUs (Intel Xeon)."]}